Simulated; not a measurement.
{"formula": "Ba2MgBi2", "space_group": "Cmc2_1", "property": "Pockels effect", "method": {"name": "r²SCAN perturbation theory for χ⁽²⁾, the Raman tensors and the Born charges, and r²SCAN+rVV10 finite displacements for the vibrations at Γ, in a clamped cell at 0 K and at low optical frequency", "program": "The DFT code, with our own scripts for combining those by Veithen, Gonze and Ghosez's formula", "known_error": "In our tests on three crystals whose gaps in r²SCAN are under 1.5 eV, CdSe's r was 0.9 times the measured one, GaAs's 1.4 times, and CuCl's had the wrong sign."}, "notes": ["r is in Voigt's notation, with x, y and z along a, b and c. Symmetry gives the entries that aren't listed, and all change sign in the inverted crystal.", "Each largest value is over all polarisations of the light and directions of the field. The field's sense, which isn't given, is the one that makes r positive, and its parts' signs follow that.", "A field E changes the refractive index n by −n³rE/2.", "If spin–orbit coupling, which this response leaves out, makes the real gap narrower than r²SCAN's is without it, the electrons' response is probably larger, and if it closes or inverts the gap these values don't hold.", "The tests that give the known error had no compound of Bi.", "The remaining notes are on the crystal's structure and ground state.", "The ground state's two gaps alone don't show whether spin–orbit coupling has inverted the bands.", "Without spin–orbit coupling, the gap in r²SCAN+rVV10 of a compound of Pb, Bi or Po can be far wider than the real one, as it is in PbTe and Bi₂Te₃.", "With spin–orbit coupling a gap in r²SCAN+rVV10 is usually too narrow, unless the bands are inverted, so it needn't be nearer the real one than the gap without."], "values": {"largest_r_pm_per_V": 1.61, "largest_n3r_pm_per_V": 49.1, "largest_n3r_over_the_permittivity_along_the_field_pm_per_V": 3.06, "of_the_largest_r": {"light_polarised": "along b", "field": "along c", "electrons_part_pm_per_V": 0.37, "ions_part_pm_per_V": 1.24, "clamped_permittivity_along_the_field": 16.0, "vibrations_that_give_most": [{"frequency_cm-1": 75, "part_pm_per_V": 0.91, "kinetic_energy": "88% on Bi and 11% on Ba"}, {"frequency_cm-1": 140, "part_pm_per_V": 0.62, "kinetic_energy": "92% on Mg"}, {"frequency_cm-1": 91, "part_pm_per_V": 0.31, "kinetic_energy": "74% on Ba and 25% on Bi"}]}, "r_pm_per_V": {"r23": 1.61, "r33": -1.5, "r42": 1.03, "r13": 1.03, "r51": 0.53}, "electrons_parts_pm_per_V": {"r23": 0.37, "r33": 0.63, "r42": 0.36, "r13": 0.33, "r51": 0.34}, "ions_parts_pm_per_V": {"r23": 1.24, "r33": -2.12, "r42": 0.67, "r13": 0.7, "r51": 0.2}, "refractive_indices_for_light_polarised": {"along a": 3.223, "along b": 3.126, "along c": 3.175}}, "structure": {"cell": {"a": 4.996, "b": 18.659, "c": 8.538}, "sites": [["Ba", "4a", 0, 0.0325, 0], ["Ba", "4a", 0, 0.205, 0.3254], ["Mg", "4a", 0, 0.4076, 0.148], ["Bi", "4a", 0, 0.1686, 0.7278], ["Bi", "4a", 0, 0.4372, 0.7929]], "relaxed_in": "r²SCAN+rVV10", "starting_structure": "a calculated one from the Open Quantum Materials Database"}, "ground_state": {"method": "r²SCAN+rVV10", "program": "dft", "energy_above_hull_meV_per_atom": 0, "magnetic_order": "none"}, "notes_on_the_results": {"notes": ["The electrons' response keeps r²SCAN's own gap, which is about 0.9 eV on its k-mesh, though a mesh can miss the band edges. The cell is clamped, as above its acoustic resonances, so the part that a piezoelectric strain adds is left out.", "The product n³r is largest for about the same light and field as r.", "The ratio of n³r to the clamped permittivity along the field is largest for about the same light and field as r."]}, "run_times": {"this_property": ["r²SCAN DFPT Raman tensors and χ⁽²⁾ with their ground state (10 atoms, 75 k-points, 1,008-point k-mesh for the density and further k-points of its own for the field's response): 45 min on 16 vCPUs (Intel Xeon).", "r²SCAN+rVV10 finite-difference Γ-point phonons with their ground state (10 atoms, 60 k-points): 62 s on 16 vCPUs (AMD EPYC).", "r²SCAN DFPT permittivity and Born charges with their ground state (10 atoms, 60 k-points, 540-point k-mesh for the density and further k-points of its own for the field's response): 2.7 min on 16 vCPUs (AMD EPYC).", "Together these used 13 vCPU-hours."]}}